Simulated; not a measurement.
{"formula": "Na2SO3", "space_group": "P-3", "property": "relaxed structure and ground state", "method": {"name": "SCAN", "program": "VASP 6.6.1", "in_general": "The crystal is relaxed with density functional theory in VASP, a plane-wave PAW code, using SCAN, a meta-GGA functional, with spin. DFT starts from a learned potential's guess (PET-MAD or PET-OMat) where that lies near the starting structure, and from the starting structure too where the guess goes far. A few collinear magnetic orders are tried wherever a moment survives, and the relaxation keeps the starting symmetry unless such an order lowers it. All this is at 0 K, for perfectly ordered crystals, without zero-point energy, spin–orbit coupling, a Hubbard U or long-range dispersion forces. VASP gives the energies, forces and stresses, and our own optimiser moves the atoms and the cell, with the stress corrected for the finite cutoff."}, "structure": {"cell": {"a": 5.417, "c": 5.999}, "sites": [["Na", "1a", 0, 0, 0], ["Na", "1b", 0, 0, 0.5], ["Na", "2d", "1/3", "2/3", 0.1598], ["S", "2d", "1/3", "2/3", 0.6634], ["O", "6g", 0.1204, 0.3804, 0.7668]], "relaxed_in": "SCAN", "starting_structure": "a calculated one from the Materials Project", "before_relaxation": {"space_group": "P-3", "cell": {"a": 5.523, "c": 6.199}, "sites": [["Na", "1a", 0, 0, 0], ["Na", "1b", 0, 0, 0.5], ["Na", "2d", "1/3", "2/3", 0.1659], ["S", "2d", "1/3", "2/3", 0.6649], ["O", "6g", 0.1208, 0.3823, 0.7652]]}}, "values": {"volume_Å3_per_atom": 12.71, "density_g_per_cm3": 2.75, "formation_energy_eV_per_atom": -1.858, "band_gap_eV": 5.44, "least_direct_gap_eV": 5.73, "magnetic_order": "none"}, "notes_on_the_results": {"notes": ["Relaxed Na₂SO₃: space group P-3, 12 atoms in the primitive cell, 12.71 Å³ per atom, 2.75 g/cm³", "Neighbours: Na1 has 6 O at 2.30 Å [NaO₆ octahedron, angles 87 to 93°]. Na2 has 6 O at 2.43 Å [NaO₆ octahedron, angles 81 to 99°]. Na3 has 6 O (3 at 2.38 and 3 at 2.74 Å) and 2 S at 2.98 and 3.02 Å [3 more O at 3.13 Å]. S has 3 O at 1.53 Å and 2 Na at 2.98 and 3.02 Å. O has 1 S at 1.53 Å and 4 Na (3 at 2.30 to 2.43 and 1 at 2.74 Å). The shortest Na–Na distance is 3.00 Å.", "Formation energy: −1.858 eV per atom, from bcc Na (space group Im-3m), orthorhombic S₈ (space group Fddd) and O₂ molecules.", "Magnetism: no moments survive from a start with parallel spins.", "Band gap (SCAN): 5.44 eV, indirect, from A to a point near k = (0.33, 0.33, 0.13). The least direct gap is 5.73 eV, at a point near k = (0.29, 0.3, 0.15). Here k is in the reciprocal axes of the conventional cell."]}, "run_times": {"this_calculation": ["VASP, SCAN single point, 2 runs (12 atoms): 2.1 min (36 k-points, spin-polarised, light settings) and 3.0 min (150 k-points) on 4 vCPUs (AMD EPYC).", "The learned potential PET-OMat, finite-difference Hessian to precondition DFT's relaxation (12 atoms): 13 s on 4 vCPUs (AMD EPYC).", "VASP, SCAN relaxation (12 atoms, 36 k-points, 3 steps): 95 s on 16 vCPUs (AMD EPYC).", "VASP, SCAN single point with band energies, 2 runs (12 atoms, 72 k-points): 88 s (bands at 30 k-points) and 4.0 min (bands at 159 k-points) on 16 vCPUs (AMD EPYC).", "Together these used 2.2 vCPU-hours."]}}